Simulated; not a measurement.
{"formula": "PrCuS2", "space_group": "P2_1/c", "property": "infrared spectrum", "method": {"name": "r²SCAN, from the harmonic vibrations at Γ and the Born charges", "program": "our DFT code", "known_error": "In our tests of r²SCAN on 200 measured infrared and Raman lines of 41 crystals, half of the frequencies were within 1.6% and nine in ten within 7%, soft ones worst, but no intensity was compared with a measurement; none of those tests used our PAW files with 4f in the core."}, "notes": ["By symmetry, the optical modes are 12Ag + 12Bg, seen in Raman spectra alone; and 11Au + 10Bu, seen in infrared spectra alone.", "Only a few kinds of bond are examined in naming a mode's motion, so it may also stretch others.", "The lines are at their harmonic, transverse frequencies. Stability away from Γ wasn't calculated. Intensities are areas, averaged over directions and for a mole of the formula as it's written. A relative one has the largest as 100, and is null where symmetry forbids the line. Brackets give the direction of the field that is absorbed. Only the main shares of the kinetic energy are given.", "The remaining notes are on the crystal's structure and ground state.", "Pr is calculated as trivalent, with its 4f electrons held in the core, so their moment and levels are left out. Its PAW file is pslibrary's, regenerated with an added f projector that was set by agreement with VASP.", "r²SCAN puts Cu's and Ag's filled d levels too high, so such a compound's gap is typically 0.6 to 1.1 eV too narrow, and can close."], "structure": {"cell": {"a": 6.564, "b": 7.242, "c": 6.899, "beta": 97.8}, "sites": [["Pr", "4e", 0.1906, 0.052, 0.3013], ["Cu", "4e", 0.4243, 0.66, 0.4468], ["S", "4e", 0.0886, 0.7253, 0.4983], ["S", "4e", 0.4136, 0.1157, 0.725]], "relaxed_in": "r²SCAN", "starting_structure": "a measured one from the Crystallography Open Database"}, "values": {"infrared_active_lines": 21, "strongest_line_cm-1": 188, "its_intensity_km_per_mol": 368, "total_intensity_km_per_mol": 1612, "highest_polar_longitudinal_frequency_cm-1": 316, "lines": [{"frequency_cm-1": 54, "symmetry": "Ag", "relative_intensity": null, "raman_active": true, "kinetic_energy": "Cu 94%"}, {"frequency_cm-1": 70, "symmetry": "Au (∥ b)", "relative_intensity": 0, "raman_active": false, "kinetic_energy": "Cu 75%, Pr 20%"}, {"frequency_cm-1": 70, "symmetry": "Bg", "relative_intensity": null, "raman_active": true, "kinetic_energy": "Cu 93%"}, {"frequency_cm-1": 77, "symmetry": "Bu (⊥ b)", "relative_intensity": 1, "raman_active": false, "kinetic_energy": "Cu 91%"}, {"frequency_cm-1": 82, "symmetry": "Bg", "relative_intensity": null, "raman_active": true, "kinetic_energy": "Pr 78%, Cu 15%"}, {"frequency_cm-1": 86, "symmetry": "Bu (⊥ b)", "relative_intensity": 6, "raman_active": false, "kinetic_energy": "Cu 58%, Pr 29%"}, {"frequency_cm-1": 88, "symmetry": "Au (∥ b)", "relative_intensity": 0, "raman_active": false, "kinetic_energy": "Pr 82%"}, {"frequency_cm-1": 92, "symmetry": "Ag", "relative_intensity": null, "raman_active": true, "kinetic_energy": "Pr 86%"}, {"frequency_cm-1": 96, "symmetry": "Ag", "relative_intensity": null, "raman_active": true, "kinetic_energy": "Pr 51%, Cu 37%"}, {"frequency_cm-1": 100, "symmetry": "Au (∥ b)", "relative_intensity": 0, "raman_active": false, "kinetic_energy": "Pr 59%, Cu 39%"}, {"frequency_cm-1": 103, "symmetry": "Bg", "relative_intensity": null, "raman_active": true, "kinetic_energy": "Pr 85%"}, {"frequency_cm-1": 105, "symmetry": "Ag", "relative_intensity": null, "raman_active": true, "kinetic_energy": "Pr 53%, Cu 37%"}, {"frequency_cm-1": 107, "symmetry": "Au (∥ b)", "relative_intensity": 0, "raman_active": false, "kinetic_energy": "Cu 80%"}, {"frequency_cm-1": 110, "symmetry": "Bg", "relative_intensity": null, "raman_active": true, "kinetic_energy": "Cu 69%, Pr 19%"}, {"frequency_cm-1": 116, "symmetry": "Bu (⊥ b)", "relative_intensity": 16, "raman_active": false, "kinetic_energy": "Cu 52%, Pr 39%"}, {"frequency_cm-1": 118, "symmetry": "Au (∥ b)", "relative_intensity": 6, "raman_active": false, "kinetic_energy": "Pr 48%, Cu 43%"}, {"frequency_cm-1": 119, "symmetry": "Ag", "relative_intensity": null, "raman_active": true, "kinetic_energy": "Cu 65%, Pr 22%"}, {"frequency_cm-1": 134, "symmetry": "Bg", "relative_intensity": null, "raman_active": true, "kinetic_energy": "Cu 62%, Pr 29%"}, {"frequency_cm-1": 146, "symmetry": "Bg", "relative_intensity": null, "raman_active": true, "kinetic_energy": "Pr 70%, Cu 26%"}, {"frequency_cm-1": 146, "symmetry": "Ag", "relative_intensity": null, "raman_active": true, "kinetic_energy": "Pr 71%, Cu 22%"}, {"frequency_cm-1": 162, "symmetry": "Bu (⊥ b)", "relative_intensity": 25, "raman_active": false, "kinetic_energy": "Pr 63%, S 21%, Cu 16%"}, {"frequency_cm-1": 176, "symmetry": "Bu (⊥ b)", "relative_intensity": 53, "raman_active": false, "kinetic_energy": "S 58%, Pr 31%", "motion": "stretches Cu–S"}, {"frequency_cm-1": 188, "symmetry": "Au (∥ b)", "relative_intensity": 100, "raman_active": false, "kinetic_energy": "S 73%", "motion": "stretches Cu–S"}, {"frequency_cm-1": 204, "symmetry": "Ag", "relative_intensity": null, "raman_active": true, "kinetic_energy": "S 91%", "motion": "stretches Cu–S"}, {"frequency_cm-1": 209, "symmetry": "Bu (⊥ b)", "relative_intensity": 18, "raman_active": false, "kinetic_energy": "S 91%"}, {"frequency_cm-1": 211, "symmetry": "Ag", "relative_intensity": null, "raman_active": true, "kinetic_energy": "S 94%"}, {"frequency_cm-1": 220, "symmetry": "Bu (⊥ b)", "relative_intensity": 74, "raman_active": false, "kinetic_energy": "S 77%, Cu 15%", "motion": "stretches Cu–S"}, {"frequency_cm-1": 223, "symmetry": "Ag", "relative_intensity": null, "raman_active": true, "kinetic_energy": "S 84%", "motion": "stretches Cu–S"}, {"frequency_cm-1": 225, "symmetry": "Au (∥ b)", "relative_intensity": 4, "raman_active": false, "kinetic_energy": "S 95%", "motion": "stretches Cu–S"}, {"frequency_cm-1": 231, "symmetry": "Bg", "relative_intensity": null, "raman_active": true, "kinetic_energy": "S 91%", "motion": "stretches Cu–S"}, {"frequency_cm-1": 232, "symmetry": "Ag", "relative_intensity": null, "raman_active": true, "kinetic_energy": "S 91%"}, {"frequency_cm-1": 235, "symmetry": "Bu (⊥ b)", "relative_intensity": 47, "raman_active": false, "kinetic_energy": "S 88%"}, {"frequency_cm-1": 237, "symmetry": "Au (∥ b)", "relative_intensity": 35, "raman_active": false, "kinetic_energy": "S 90%"}, {"frequency_cm-1": 247, "symmetry": "Au (∥ b)", "relative_intensity": 18, "raman_active": false, "kinetic_energy": "S 95%"}, {"frequency_cm-1": 251, "symmetry": "Bg", "relative_intensity": null, "raman_active": true, "kinetic_energy": "S 88%", "motion": "stretches Cu–S"}, {"frequency_cm-1": 265, "symmetry": "Bg", "relative_intensity": null, "raman_active": true, "kinetic_energy": "S 91%", "motion": "stretches Cu–S"}, {"frequency_cm-1": 266, "symmetry": "Au (∥ b)", "relative_intensity": 1, "raman_active": false, "kinetic_energy": "S 90%", "motion": "stretches Cu–S"}, {"frequency_cm-1": 270, "symmetry": "Ag", "relative_intensity": null, "raman_active": true, "kinetic_energy": "S 94%"}, {"frequency_cm-1": 273, "symmetry": "Bu (⊥ b)", "relative_intensity": 24, "raman_active": false, "kinetic_energy": "S 95%", "motion": "stretches Cu–S"}, {"frequency_cm-1": 278, "symmetry": "Bg", "relative_intensity": null, "raman_active": true, "kinetic_energy": "S 98%", "motion": "stretches Cu–S"}, {"frequency_cm-1": 287, "symmetry": "Ag", "relative_intensity": null, "raman_active": true, "kinetic_energy": "S 95%", "motion": "stretches Cu–S"}, {"frequency_cm-1": 288, "symmetry": "Bg", "relative_intensity": null, "raman_active": true, "kinetic_energy": "S 96%"}, {"frequency_cm-1": 300, "symmetry": "Bg", "relative_intensity": null, "raman_active": true, "kinetic_energy": "S 98%"}, {"frequency_cm-1": 305, "symmetry": "Au (∥ b)", "relative_intensity": 6, "raman_active": false, "kinetic_energy": "S 98%"}, {"frequency_cm-1": 305, "symmetry": "Bu (⊥ b)", "relative_intensity": 2, "raman_active": false, "kinetic_energy": "S 97%", "motion": "stretches Cu–S"}]}, "ground_state": {"method": "r²SCAN", "program": "our DFT code", "energy_above_hull_meV_per_atom": 0, "magnetic_order_without_4f_moments": "none"}, "notes_on_the_results": {"notes": ["The Born charges, as means over directions and each element's atoms, are 4.32 for Pr, 0.72 for Cu and −2.52 for S. A line's dipole needn't follow from the mean Born charges, since their principal values run from 0.45 to 1.10 for Cu and from −3.03 to −1.84 for S."]}, "run_times": {"this_property": ["Our DFT code, r²SCAN DFPT Γ-point phonons, permittivity and Born charges with their ground state (16 atoms, 72 k-points, 640-point k-mesh for the field's response in a reduced basis): 15 min on 16 vCPUs (AMD EPYC)."]}}